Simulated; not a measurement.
{"formula": "YHfAs2", "space_group": "R-3m", "property": "Bader charges", "method": {"name": "r²SCAN, with Bader's analysis of the density", "program": "our DFT code", "known_error": "In our tests on over 100 crystals, our DFT code's and VASP's mean charges of an element differed by 0.01 e in the median, and by about 0.3 e at most, in perchlorates, where our DFT code's match a calculation with all the electrons."}, "notes": ["A Bader charge is not an oxidation state: in a salt it's usually smaller, and in an alloy it also counts how the atoms share the space.", "Our own script averages the atoms' charges, and gives any maximum of the density on a bond between two like atoms of a non-metal or metalloid to those atoms.", "Electrons between the atoms, as in an electride, count as an atom's unless the density has a maximum there.", "The values leave out spin–orbit coupling."], "structure": {"cell": {"a": 3.94, "c": 19.505}, "sites": [["Y", "3a", 0, 0, 0], ["Hf", "3b", 0, 0, 0.5], ["As", "6c", 0, 0, 0.2441]], "relaxed_in": "r²SCAN", "starting_structure": "a calculated one from the Alexandria database"}, "values": {"mean_charges_e": {"Y": 1.74, "Hf": 1.8, "As": -1.77}, "mean_basin_volumes_Å3": {"Y": 15.3, "Hf": 14.5, "As": 28.8}}, "ground_state": {"method": "r²SCAN", "program": "our DFT code", "energy_above_hull_meV_per_atom": 19, "magnetic_order": "none"}, "run_times": {"this_property": ["Our DFT code, r²SCAN single point with Bader charges (4 atoms, 2,916 k-points): 26 s on 4 vCPUs (AMD EPYC)."]}}